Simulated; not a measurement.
{"formula": "Ba2US6", "space_group": "P4_2/nmc", "property": "phonon spectrum", "method": {"name": "harmonic phonons by finite displacements in r²SCAN+rVV10", "program": "The DFT code for the forces and phonopy 4.13 for the interpolation, with our own scripts for the force constants and sums", "known_error": "Our tests against measurement had no spectrum whose electrons changed their state."}, "notes": ["The vibrations are calculated without spin–orbit coupling, which can shift them with such heavy atoms.", "The remaining notes are on the crystal's structure and ground state.", "A partly filled 5f shell has several states in r²SCAN, and a calculation can end in one that is up to 0.1 eV per atom above the lowest, with another gap and another ranking of the magnetic orders.", "The ground state's moments on uranium are the spins alone, without the orbital moments that spin–orbit coupling brings. The real moments on uranium, and their order, may be quite different, or they may vanish.", "r²SCAN puts the filled 5f levels of uranium too high and the empty ones too low, so the real gap may be much wider than r²SCAN's.", "With spin–orbit coupling a gap in r²SCAN+rVV10 is usually too narrow, so it needn't be nearer the real one than the gap without.", "r²SCAN+rVV10 can choose the wrong magnetic order, or give one to a crystal that really has none."], "caution": "Some of these results are doubtful; see the notes after them.", "structure": {"origin_choice": 2, "cell": {"a": 5.444, "c": 15.74}, "sites": [["Ba", "4c", 0.75, 0.25, 0.116], ["U", "2a", 0.75, 0.25, 0.75], ["S", "4d", 0.25, 0.25, 0.2274], ["S", "8g", 0.25, 0.559, 0.4166]], "relaxed_in": "r²SCAN+rVV10", "starting_structure": "a measured one from the Crystallography Open Database"}, "values": {"has_imaginary_modes": null, "highest_frequency_cm-1": null, "mean_frequency_cm-1": null, "zero_point_energy_meV_per_atom": null, "vibrational_entropy_J_per_K_mol_atoms": null, "isochoric_heat_capacity_J_per_K_mol_atoms": null}, "ground_state": {"method": "r²SCAN+rVV10", "program": "dft", "energy_above_hull_meV_per_atom": 0, "magnetic_order": "ferromagnetic", "kind_of_order_is_decided_in_this_method": false}, "notes_on_the_results": {"notes": ["The spectrum isn't settled, since shifts of the atoms by about 0.003 Å changed the energy or the moments by more than harmonic forces allow.", "So the following numbers, which the forces give all the same, don't count as values. They may be far off, and show neither that the crystal is stable nor that it would distort. They were found by frozen waves at 8 distinct wavevectors, interpolated by phonopy from a superlattice that is at least 10 Å across. Its magnetic state has less symmetry than its space group, as has any distortion that comes with it, which can split modes, and where it makes two kinds of one named point, the softer is listed. The lowest mode is 748i cm⁻¹ at M.", "At Γ the optical modes are at 20, 22, 49, 49, 59, 60, 68, 76, 77, 80, 83, 85, 89, 90, 93, 108, 108, 110, 114, 135, 137, 144, 150, 155, 157, 161, 163, 171, 173, 173, 173, 174, 177, 180, 180, 181, 191, 192, 195, 198, 219, 224, 231, 268 (×2), 281, 281, 500, 503, 510 and 512 cm⁻¹. That is without the field of a longitudinal wave, which raises no mode above the highest. The whole spectrum's top is 626 cm⁻¹.", "On the zone's boundary, where a wave doubles the cell, the lowest mode at each point is 748i cm⁻¹ at M, 745i cm⁻¹ at A, 392i cm⁻¹ at R, 379i cm⁻¹ at X and 4i cm⁻¹ at Z.", "With every imaginary mode, which is 9.8% of all, taken as a real one of the same size, the sums over the zone give a mean frequency of 187 cm⁻¹, a zero-point energy of 34.8 meV per atom, and at 298 K an entropy of 34.5 and a heat capacity of 22.8 J/(K·mol of atoms). The lowest gap in the spectrum runs from 467 to 480 cm⁻¹.", "The remaining notes are on the crystal's structure and ground state.", "The magnetic order is undecided, since the lowest states are too close to rank with confidence.", "A distortion to a lower symmetry strains the crystal by up to 0.5% and shifts atoms by up to 0.02 Å, which is averaged out in the structure that is given."]}, "run_times": {"this_property": ["r²SCAN+rVV10 single point, 78 runs (spin-polarised): from 93 s (18 atoms, 128 k-points) to 45 min (36 atoms, 64 k-points) on 16 vCPUs (AMD EPYC), summing to 30 h.", "r²SCAN+rVV10 single point, with its SCF unconverged, 2 runs (36 atoms, 64 k-points, spin-polarised): 52 to 56 min each on 16 vCPUs (AMD EPYC).", "PBEsol+U single point, 6 runs (18 atoms, spin-polarised): from 21 s (12 k-points, light settings) to 2.1 min (18 k-points) on 4 vCPUs (AMD EPYC), summing to 5.3 min.", "PBEsol+U single point (18 atoms, 18 k-points, spin-polarised): 70 s on 16 vCPUs (AMD EPYC).", "PBEsol+U search for the lowest filling of the orbitals, 3 runs (18 atoms, 9 k-points, spin-polarised, light settings): 29 s to 7.3 min each on 4 vCPUs (AMD EPYC), summing to 11 min.", "PBEsol+U relaxation, 2 runs (18 atoms, 18 k-points, spin-polarised): 2.0 min (4 steps) and 6.2 min (9 steps) on 4 vCPUs (AMD EPYC).", "PBEsol+U relaxation (18 atoms, 100 k-points, spin-polarised, 2 steps): 90 s on 16 vCPUs (AMD EPYC).", "PBEsol+U single point with band energies, 5 runs (18 atoms, 100 k-points, spin-polarised): from 33 s (bands at 17 k-points) to 57 s (bands at 45 k-points) on 16 vCPUs (AMD EPYC), summing to 3.9 min.", "PBEsol+U DFPT permittivity and Born charges with their ground state (18 atoms, 50 k-points, 144-point k-mesh for the field's response in a reduced basis, spin-polarised): 7.8 min on 16 vCPUs (AMD EPYC).", "phonopy, phonon spectrum and thermal properties from given force constants (18 atoms): 3 s on 4 vCPUs (AMD EPYC).", "Together these used 520 vCPU-hours."]}}